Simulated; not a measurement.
{"formula": "HfCu2Zn", "space_group": "Fm-3m", "property": "orbital make-up of the electronic states", "method": {"name": "r²SCAN, with Löwdin's projections of the states", "program": "our DFT code", "known_error": "In our tests on 61 crystals, our DFT code and VASP agreed within 0.05 eV on a centre and 1 point on a share nine times in ten, but another choice of orbitals often changes a share by 10 to 60% of itself, and typically moves a centre by 0.1 eV, or by 0.3 for an early metal's d and 0.7 for a metal's p."}, "notes": ["Our DFT code projects the states on free atoms' orbitals, made orthogonal by Löwdin's method, and our own script averages over energy, so counts and shares are approximate.", "A shell's centre is the mean energy of the middle 80% of its filled states, over all its element's atoms, and its marks are the means around their 10% and 90% points. Its count includes its share of the bonds, so a formally empty shell has one too.", "In our tests against measurement (in arXiv:1505.05245 and arXiv:2007.11150), r²SCAN put the d states of Zn and Cd 1.6 to 3.2 eV too high.", "Energies are from the Fermi level, and states are counted down to −12 eV, or −17 for Hf 5d and Zn 3d. A shell may have gaps between its marks, so its centre is a mean and needn't be a level. Weight in a distant band can pull a mark far out, and the centre too.", "Densities of states are of both spins, and are converged to about 5%, except beside narrow peaks and in dips. Those at the Fermi level are averaged over about 0.1 eV, so beside a steep edge they take in its tail.", "The rest of the states lies in shells that aren't named, such as most elements' outer s, or in no orbital, as between the atoms. Most metals' empty p shells aren't projected on, so their neighbours' counts and shares take in part of that weight.", "These states are calculated without spin–orbit coupling, which would split Hf 5d."], "values": {"filled_shells": {"Hf 5d": {"electrons_per_atom": 3.7, "centre_eV": -2.45, "lower_mark_eV": -5.7, "upper_mark_eV": -0.3}, "Cu 3d": {"electrons_per_atom": 9.7, "centre_eV": -3.49, "lower_mark_eV": -4.3, "upper_mark_eV": -2.6}, "Zn 3d": {"electrons_per_atom": 9.9, "centre_eV": -7.22, "lower_mark_eV": -7.4, "upper_mark_eV": -6.8}}, "states_at_the_fermi_level_per_eV_per_atom": 0.31, "mean_states_per_eV_per_atom_in_ranges_from_the_fermi_level": {"−1.5 to 0 eV": 0.51, "−0.3 to 0 eV": 0.42, "0 to 0.3 eV": 0.25, "0 to 1.5 eV": 0.28}, "shares_at_the_fermi_level_percent": {"Hf 5d": 59, "Cu 3d": 15, "Zn 3d": 1, "the rest": 25}, "states_at_the_fermi_level_per_eV_per_atom_of_its_element": {"Hf 5d": 0.74, "Cu 3d": 0.094, "Zn 3d": 0.012}}, "structure": {"cell": {"a": 6.117}, "sites": [["Hf", "4a", 0, 0, 0], ["Cu", "8c", 0.25, 0.25, 0.25], ["Zn", "4b", 0.5, 0.5, 0.5]], "relaxed_in": "r²SCAN", "starting_structure": "a calculated one from the Materials Project"}, "ground_state": {"method": "r²SCAN", "program": "our DFT code", "energy_above_hull_meV_per_atom": 0, "magnetic_order": "none"}, "notes_on_the_results": {"notes": ["Within 1.5 eV of the Fermi level the density of states, per eV and atom and averaged over about 0.1 eV, is highest (0.62) at −0.50 eV. It stays above half of that from −2.23 to +0.03 eV, which reaches beyond those 1.5 eV. Within 1.5 eV of the Fermi level it is lowest (0.20) at +0.50 eV."]}, "run_times": {"this_property": ["Our DFT code, r²SCAN single point with density of states (4 atoms, 10×10×10 k-mesh, 19×19×19 k-mesh for the density of states): 19 s on 4 vCPUs (AMD EPYC)."]}}